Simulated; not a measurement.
{"formula": "Cu3GeSe2S2", "space_group": "Fmm2", "property": "relaxed structure and formation energy", "method": {"name": "r²SCAN", "program": "dft", "known_error": "On compounds other than oxides and halides in our tests, it missed measured formation enthalpies by 0.06 eV per atom and volumes by 1.6% on average. Its competing phases and elements may have used any of our builds. Put on one zero, their energies agreed within 0.13 meV per atom in nine of ten, but about one magnetic run in fifty ended in another state."}, "notes": ["A learned potential took the relaxation's first steps, and DFT finished it. No distortion of lower symmetry was looked for, except any that an order of spins or orbitals brings, so the crystal may be unstable against one.", "The hull is built from a list of measured and predicted phases of these elements, in the same method. Most of those were relaxed by a learned potential and then loosely by DFT, which in a few left the potential's cell as it was.", "In our tests the cohesive energies of 22 transition metals missed by 0.4 eV per atom on average, and a compound carries its elements' errors in proportion.", "The states at the Fermi level are averaged over about 0.1 eV.", "A label such as Cu1 counts that element's sites, in the structure's order.", "The formation energy is relative to fcc Cu, diamond Ge, trigonal Se and orthorhombic S₈."], "structure": {"cell": {"a": 7.489, "b": 7.654, "c": 10.858}, "sites": [["Cu", "4a", 0, 0, 0], ["Cu", "8b", 0.25, 0.25, 0.2266], ["Ge", "4a", 0, 0, 0.4913], ["Se", "8c", 0, 0.2459, 0.8628], ["S", "8d", 0.2458, 0, 0.6147]], "relaxed_in": "r²SCAN", "before_relaxation": {"source": "a calculated one from the Open Quantum Materials Database", "space_group": "Fmm2", "cell": {"a": 7.551, "b": 7.738, "c": 10.949}, "sites": [["Cu", "4a", 0, 0, 0], ["Cu", "8b", 0.25, 0.25, 0.227], ["Ge", "4a", 0, 0, 0.4933], ["Se", "8c", 0, 0.2456, 0.8638], ["S", "8d", 0.2471, 0, 0.6163]]}}, "values": {"formation_energy_eV_per_atom": -0.365, "energy_above_hull_meV_per_atom": 5, "cohesive_energy_eV_per_atom": 3.68, "band_gap_eV": 0.0, "states_at_fermi_level_per_eV_per_atom": 0.56, "unenhanced_sommerfeld_coefficient_mJ_per_K2_per_mol_of_atoms": 1.31, "density_g_per_cm3": 5.18, "volume_Å3_per_atom": 19.45, "magnetic_order": "none", "dimensions_of_bonding": 3, "is_polar": true, "nearest_neighbours_Å": {"Cu–S": 2.27, "Ge–S": 2.28, "Cu–Se": 2.39}, "neighbours": {"Cu1": "2 S at 2.27 Å and 2 Se at 2.40 Å [CuS₂Se₂ tetrahedron, angles 103 to 114°]", "Cu2": "2 S at 2.27 Å and 2 Se at 2.39 Å [CuS₂Se₂ tetrahedron, angles 103 to 115°]", "Ge": "2 S at 2.28 Å and 2 Se at 2.39 Å [GeS₂Se₂ tetrahedron]", "Se": "3 Cu (2 at 2.39 and 1 at 2.40 Å) and 1 Ge at 2.39 Å", "S": "3 Cu at 2.27 Å and 1 Ge at 2.28 Å"}, "shortest_distances_of_other_pairs_Å": {"Cu–Cu": 3.64, "Cu–Ge": 3.7}, "lowest_mixture_of_other_formulas": [{"formula": "Cu3GeS4", "space_group": "I-42m", "share_of_atoms": 0.5, "formation_energy_eV_per_atom": -0.429, "structure_is_from": "Alexandria"}, {"formula": "Cu3GeSe4", "space_group": "I-42m", "share_of_atoms": 0.5, "formation_energy_eV_per_atom": -0.312, "structure_is_from": "OQMD"}], "energy_above_that_mixture_meV_per_atom": 5}, "notes_on_the_results": {"notes": ["Through its 2 Se and 2 S, each Cu shares corners with 8 Cu (Cu–S/Se–Cu 103 to 115°) and 4 Ge. Through its 2 Se and 2 S, Ge shares corners with 12 Cu.", "Another structure of this formula, one from OQMD in space group C2, lies 1 meV per atom below the crystal, which counts as a tie, and has nearly the same volume.", "No lower state came from starting with parallel or opposed spins. The first, coarse run had moments, which died in the relaxation."]}, "run_times": {"relaxation_and_ground_state": ["The learned potential PET-MAD, first guess at the structure, which DFT may not use (8 atoms): 12 s on 4 vCPUs (AMD EPYC).", "r²SCAN single point, 9 runs (8 atoms): from 12 s (200 k-points, light settings) to 32 s (200 k-points, spin-polarised, light settings) on 4 vCPUs (AMD EPYC), summing to 3.1 min.", "r²SCAN single point, 3 runs (16 atoms, spin-polarised, light settings): from 13 s (100 k-points) to 16 s (128 k-points) on 16 vCPUs (AMD EPYC), summing to 44 s.", "r²SCAN relaxation, 2 runs (8 atoms, 245 k-points, spin-polarised, 5 steps): 19 to 20 s each on 16 vCPUs (AMD EPYC).", "r²SCAN single point with band energies (8 atoms, 288 k-points, bands at 251 k-points): 15 s on 16 vCPUs (AMD EPYC).", "Together these used 39 vCPU-minutes."]}}